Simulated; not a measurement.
{"formula": "BaZnInSn2", "space_group": "I-4m2", "property": "optical response and colour of a metal", "method": {"name": "r²SCAN", "program": "dft", "known_error": "In our tests on 21 metals, its reflectance near 633 nm missed the measured one by 4 percentage points in the median, but by 19 to 28 in copper, TiN and AuAl₂, and in an earlier test by 38 in VN."}, "notes": ["The spectrum is that of independent particles, without local fields or spin–orbit coupling. The free electrons' damping isn't calculated, but taken as 0.1 eV. The transitions between bands are smeared by 0.1 eV, and their lifetimes, which would smooth peaks and dips, are left out.", "A reflectance is a flat surface's at normal incidence, and the colour is that of its mirror reflection in daylight. They and ε are means over polarisations. The film is free-standing and has that mean ε, and the sunlight is AM1.5G. The sphere is far smaller than the wavelength, and a value for a range is a mean over photon energy.", "The lowest plasmon is taken as the first energy at which ε₁ rises through zero with an ε₂ under 2, or under 5 if that zero is sharp. The strongest peak of energy loss can lie far higher. Over 8 eV ε₁ often grazes zero, so the plasmon can be many eV wide, and another zero could have counted. Its energy hasn't been tested against measurement.", "The remaining notes are on the crystal's structure and ground state.", "r²SCAN puts grey tin, the reference for Sn, about 0.1 eV per atom too far below white tin, the metal (against the real difference in Mehl et al., arXiv:2010.07168). So a metal's formation energy can be about 0.1 eV too high for each Sn atom, as our fit to measured intermetallics also finds, with a wide scatter. That changes its energy above the hull only where elemental Sn is a competing phase."], "structure": {"cell": {"a": 5.125, "c": 11.092}, "sites": [["Ba", "2a", 0, 0, 0], ["Zn", "2c", 0, 0.5, 0.25], ["In", "2d", 0, 0.5, 0.75], ["Sn", "4e", 0, 0, 0.3704]], "relaxed_in": "r²SCAN", "starting_structure": "a calculated one from the Alexandria database"}, "values": {"unscreened_plasma_energy_of_free_electrons_eV": 4.09, "least_unscreened_plasma_energy_over_polarisations_eV": 1.93, "polarisation_of_plasmon_and_onset": "across c", "lowest_plasmon_eV": 11.15, "interband_onset_eV": null, "reflectance_percent": {"450 nm": 62, "550 nm": 63, "633 nm": 62, "650 nm": 61}, "permittivity_at_633_nm": {"ε1": -1.1, "ε2": 31}, "interband_ε2": {"0.5 eV": 32, "0.75 eV": 37, "1 eV": 31, "1.25 eV": 27, "1.5 eV": 26, "2 eV": 31, "3 eV": 15, "5 eV": 4.6}, "plasmonic_quality_−ε1/ε2_at_633_nm": 0.04, "colour_CIELAB": {"L*": 83, "a*": 0, "b*": 1, "C*": 1}, "sunlight_absorbed_by_an_opaque_piece_percent": 39, "daylight_through_a_10_nm_film_percent": 17, "width_of_hyperbolic_range_eV": 0.06, "absorption_of_a_small_sphere_in_water_um2_per_um3": {"400 to 700 nm": 13, "700 to 1350 nm": 4.0}, "mean_interband_ε2_from_800_to_2500_nm": 31}, "ground_state": {"method": "r²SCAN", "program": "dft", "energy_above_hull_meV_per_atom": 68, "magnetic_order": "none"}, "notes_on_the_results": {"notes": ["The free electrons' plasma energy is 4.09 eV (4.8 across c and 1.9 along c). The plasmon is given for light polarised across c, where the crystal conducts best. With the transitions between bands, the lowest plasmon lies at 11.15 eV, where that polarisation's ε₁ rises through zero and ε₂, with the free electrons' part, is 0.33.", "Up to 8 eV, the mean ε₂ of the transitions between bands has local peaks of 38 at 0.7 eV and 32 at 1.9 eV. For light polarised across c, the ε₂ of the transitions between bands is already over 1 at 0.3 eV, the lowest energy that is looked at, so no onset is given. A clear window, in which it stays under 1 just above the plasmon, is looked for only where the plasmon lies under 5 eV.", "At 633 nm, by axis, ε is −5.1 + 29i across c and 6.7 + 36i along c. Depending on the polarisation, it reflects 63% across c and 61% along c, a contrast of 2 points.", "The absorption of a small sphere of it in water has no strong, clear peak between 0.5 and 5 eV, but rises to 106 μm² per μm³ by 5 eV. The sphere's plasmon needs ε₁ near −3.5 and a small ε₂.", "From 0.37 eV to 0.43 eV the crystal is hyperbolic: ε₁ is negative for one polarisation and positive for another, and in both larger in size than ε₂. The loss matters least at 0.40 eV, where ε is −72 + 57i across c and 24 + 22i along c. Its lower end is set by the positive ε₁, and just beyond it ε is 20 + 20i along c. Its upper end is set by the negative ε₁, and just beyond it ε is −51 + 55i across c."]}, "run_times": {"this_property": ["r²SCAN single point with independent-particle optics (5 atoms, 400 k-points, 200-point k-mesh for the optics, 78 bands, k·p interpolation between the k-points): 47 s on 4 vCPUs (Intel Xeon)."]}}